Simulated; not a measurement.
{"formula": "RbNaTlSb", "space_group": "R3m", "property": "band gap", "method": {"name": "HSE06, without phonons or spin–orbit coupling, but for the values that name the coupling", "program": "dft", "known_error": "In our tests on 56 compounds of Tl, Pb or Bi, HSE06 without spin–orbit coupling missed the measured gap by 0.5 eV on average, and was usually too wide."}, "notes": ["HSE06's band edges were sought on its k-mesh, at points where the ground state's bands lie at or near their edges, and where its own levels pointed to a narrower gap. So a place that symmetry doesn't fix is usually taken from those bands, and is only rough.", "The change that spin–orbit coupling makes to the gap is from HSE06 made self-consistent with it.", "In our tests on 16 gaps under 4 eV, HSE06 with the coupling was 0.2 eV narrower than measured on average, and it can be 1 eV narrower in an ionic crystal.", "Coordinates of k are in the reciprocal axes of the conventional cell."], "structure": {"cell": {"a": 5.187, "c": 18.793}, "sites": [["Rb", "3a", 0, 0, 0], ["Na", "3a", 0, 0, 0.4693], ["Tl", "3a", 0, 0, 0.2142], ["Sb", "3a", 0, 0, 0.7974]], "relaxed_in": "r²SCAN+rVV10", "starting_structure": "a calculated one from the Alexandria database"}, "values": {"band_gap_eV": 0.94, "gap_type": "indirect", "valence_top_at": "near k = (0.08, 0.08, 1.5)", "conduction_bottom_at": "near k = (0.33, 0, 0.43)", "least_direct_gap_eV": 1.36, "least_direct_gap_at": "near k = (0.23, 0, 0.74)", "band_gap_with_spin_orbit_eV": 0.61, "least_direct_gap_with_spin_orbit_eV": 0.95}, "ground_state": {"method": "r²SCAN+rVV10", "program": "dft", "energy_above_hull_meV_per_atom": 30, "band_gap_eV": 0.78, "band_gap_with_spin_orbit_eV": 0.49, "magnetic_order": "none"}, "run_times": {"this_property": ["HSE06 single point with band energies, 2 runs (4 atoms): 7 s (25 k-points, bands at 3 k-points) and 20 s (108 k-points, bands at 6 k-points) on 16 vCPUs (Intel Xeon).", "HSE06+SOC single point with band energies (4 atoms, 25 k-points, bands at 3 k-points): 49 s on 16 vCPUs (Intel Xeon).", "Together these used 20 vCPU-minutes."]}}